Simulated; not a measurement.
{"conductor": "NiAl (CsCl type)", "boundary": "Σ5 (210)[001] symmetric tilt boundary", "disorientation_deg": 36.9, "guest": "Ni in place of Al", "series": ["The resistance that guests add to the Σ5 (210)[001] symmetric tilt boundary of NiAl (CsCl type)", "The resistance that Ni adds to conductors' grain boundaries"], "method": "Landauer transmission at zero bias between two semi-infinite perfect crystals, from plane-wave PAW DFT in our DFT code, in r²SCAN, PBEsol and LAK (the meta-GGA of Lebeda, Aschebrock and Kümmel), all on one structure. The junction's potential comes from a slab of 78 atoms, with about 15 Å or more of each crystal, k-points that span 38 Å or more, a Gaussian smearing of 0.1 eV and no search for lower electronic states. Each crystal's potential comes from a bulk run of its own. The plane waves fade out smoothly around 480 eV in r²SCAN, 360 eV in PBEsol and 570 eV in LAK. The conductance per area, G, is averaged over the electrons' energies at 300 K, with the atoms at rest, and is summed over 1,157 inequivalent k-points in r²SCAN, which the program refined. With G₁ and G₂ the perfect crystals' ballistic conductances, the specific resistance is 1/G − (1/G₁ + 1/G₂)/2, a formula that takes the arriving electrons' directions to be randomised. 1 fΩ m² is 10⁻¹⁵ Ω m². Those sizes and methods are of the cell with 5.45 guests per nm². The clean boundary has the same cutoffs, in its own repeat.", "structure_found_by": "The clean boundary is flat, ordered and at 0 K. 932 trials on interatomic potentials, ranked by the learned potential PET-MAD, proposed its forms, at the crystal's own composition. r²SCAN relaxed the best in a periodic bicrystal, whose boundaries are about 14 Å apart, and this is the lowest that ended soundly, or the simplest that ties with it. It was then set between two perfect crystals at r²SCAN's lattice, which were held at the offset of that bicrystal's grains, and r²SCAN relaxed the 21 Å between them again, in a slab with about 7 Å or more of each. At 1.36 guests per nm², a learned potential proposed the guest's sites, r²SCAN relaxed 7 of them, and the lowest sound one was taken. Each denser cell starts from that site in a smaller repeat, with no new search, so it needn't be the lowest form at its coverage, and whether it would form wasn't calculated. Every cell was relaxed as a bicrystal with guests at one of its two boundaries, whose grains could part and slide, and then between perfect crystals as the clean one was. The guests are an ordered array, and not a random one. The dilute guest had no moment over 0.1 μB, so no cell has spin.", "tests": "On 15 ordered grain boundaries in 11 conductors, 25 Å of each crystal in the slab changed the resistance by at most 0.5%. Relaxing a region about 10 Å thicker around each of those boundaries changed its resistance by at most 2%. As a second code, SIESTA with TBtrans repeated 200 of our smaller ordered boundaries in PBEsol, on the same structures and by the same formula. Of those, 95 had a guest, and 183 were drawn at random. It gave no result on 2 more. Our DFT code's whole resistance differed from SIESTA's by a median 1.3%, and by at most 20%. In seven null tests, in which the guest was the host's own atom in a shaken supercell, the resistance came within 1.5% of the clean boundary's, and our margin for a real change is twice that. Without the refined run, what the guests add in the main method moved by a median 0.2% of the clean boundary's resistance, and by at most 3%, in 51 cells of 19 cases. A null test at copper's coherent twin was then 3.6% off, so without that run the margin is 7% at a boundary that reflects under a tenth.", "lab_check": "We found no usable measurement of what a known amount of an impurity adds to a boundary's resistance. On elemental metals' clean boundaries this method missed its lab check, as in earlier studies, since real polycrystals resisted up to several times as much.", "the_dilute_site": {"about": "In r²SCAN, PBEsol and RPBE, on r²SCAN's structures, scaled to each method's lattice, at a fixed length and at 0 K. A negative energy favours the boundary over the guest's lowest such site in the bulk. In 20 tests, twice the area moved such an energy by about 0.04 eV on average (3 to 6% of the mean size), and by 0.2 eV at most. The lab check above isn't of these energies.", "sort": "in place of Al", "distance_from_the_boundary's_plane_A": 0.3, "segregation_energy_eV": {"r²SCAN": -0.33, "PBEsol": -0.27, "RPBE": -0.31}}, "by_coverage": [{"guests_per_nm2": 1.36, "guests'_spacing_along_their_rows_and_between_those_A": [8.6, 8.6], "doubts": ["Some of these results are doubtful; see the notes after them."], "results": {"r²SCAN": {"specific_resistance_fOhm_m2": 0.871, "conductance_per_fOhm_m2": 0.5395, "perfect_crystal's_ballistic_conductance_per_fOhm_m2": 1.02, "percent_of_channels_reflected": 47.0, "program's_estimate_of_the_k_sum's_error_in_the_conductance_percent": 0.6}, "PBEsol": {"specific_resistance_fOhm_m2": 0.841, "conductance_per_fOhm_m2": 0.55, "perfect_crystal's_ballistic_conductance_per_fOhm_m2": 1.02, "percent_of_channels_reflected": 46.2, "program's_estimate_of_the_k_sum's_error_in_the_conductance_percent": 0.6}, "LAK": {"specific_resistance_fOhm_m2": 0.906, "conductance_per_fOhm_m2": 0.5285, "perfect_crystal's_ballistic_conductance_per_fOhm_m2": 1.01, "percent_of_channels_reflected": 47.9, "program's_estimate_of_the_k_sum's_error_in_the_conductance_percent": 0.7}}, "clean_boundary's_specific_resistance_fOhm_m2": {"r²SCAN": 0.817, "PBEsol": 0.783, "LAK": 0.851}, "added_resistance_fOhm_m2": {"r²SCAN": 0.054, "PBEsol": 0.058, "LAK": 0.055}, "added_as_percent_of_the_clean": {"r²SCAN": 7, "PBEsol": 7, "LAK": 6}, "agreement": "All 3 methods with a value have it raise the resistance, by 6% to 7%.", "in_r²SCAN": {"guest's_neighbours_within_1.25_times_its_shortest_bonds_A": {"Ni": [2.53, 2.53, 2.56, 2.56, 2.91, 2.91, 3.14], "Al": [2.6, 2.6, 2.63, 2.63, 2.81, 2.81]}, "widening_over_the_clean_boundary_A": -0.04, "grains'_slide_from_the_start_A": 0.01, "largest_change_in_a_distance_under_3.5_A_from_the_start_A": 0.01, "guest's_Bader_charge_e": -0.63}, "notes_on_the_results": {"doubts": ["In r²SCAN and PBEsol and LAK this cell or the clean one lacks the second, refined self-consistent run, so their difference is less sure."]}}, {"guests_per_nm2": 2.73, "guests'_spacing_along_their_rows_and_between_those_A": [5.7, 6.4], "doubts": ["Some of these results are doubtful; see the notes after them."], "results": {"r²SCAN": {"specific_resistance_fOhm_m2": 0.989, "conductance_per_fOhm_m2": 0.507, "perfect_crystal's_ballistic_conductance_per_fOhm_m2": 1.02, "percent_of_channels_reflected": 50.2, "program's_estimate_of_the_k_sum's_error_in_the_conductance_percent": 0.7}, "PBEsol": {"specific_resistance_fOhm_m2": 0.962, "conductance_per_fOhm_m2": 0.5155, "perfect_crystal's_ballistic_conductance_per_fOhm_m2": 1.02, "percent_of_channels_reflected": 49.6, "program's_estimate_of_the_k_sum's_error_in_the_conductance_percent": 0.7}, "LAK": {"specific_resistance_fOhm_m2": 1.03, "conductance_per_fOhm_m2": 0.4951, "perfect_crystal's_ballistic_conductance_per_fOhm_m2": 1.01, "percent_of_channels_reflected": 51.1, "program's_estimate_of_the_k_sum's_error_in_the_conductance_percent": 0.7}}, "clean_boundary's_specific_resistance_fOhm_m2": {"r²SCAN": 0.817, "PBEsol": 0.783, "LAK": 0.851}, "added_resistance_fOhm_m2": {"r²SCAN": 0.172, "PBEsol": 0.179, "LAK": 0.181}, "added_as_percent_of_the_clean": {"r²SCAN": 21, "PBEsol": 23, "LAK": 21}, "agreement": "All 3 methods with a value have it raise the resistance, by 21% to 23%.", "in_r²SCAN": {"guest's_neighbours_within_1.25_times_its_shortest_bonds_A": {"Ni": [2.51, 2.51, 2.54, 2.54, 2.89, 2.89, 3.12], "Al": [2.6, 2.6, 2.62, 2.62, 2.9, 2.9]}, "widening_over_the_clean_boundary_A": -0.07, "grains'_slide_from_the_start_A": 0.01, "largest_change_in_a_distance_under_3.5_A_from_the_start_A": 0.15, "guest's_Bader_charge_e": -0.61}, "notes_on_the_results": {"doubts": ["In r²SCAN and PBEsol and LAK this cell or the clean one lacks the second, refined self-consistent run, so their difference is less sure."]}}, {"guests_per_nm2": 5.45, "guests'_spacing_along_their_rows_and_between_those_A": [2.9, 6.4], "doubts": ["Some of these results are doubtful; see the notes after them."], "results": {"r²SCAN": {"specific_resistance_fOhm_m2": 1.08, "conductance_per_fOhm_m2": 0.4852, "perfect_crystal's_ballistic_conductance_per_fOhm_m2": 1.02, "percent_of_channels_reflected": 52.3, "program's_estimate_of_the_k_sum's_error_in_the_conductance_percent": 0.6}, "PBEsol": {"specific_resistance_fOhm_m2": 1.04, "conductance_per_fOhm_m2": 0.4952, "perfect_crystal's_ballistic_conductance_per_fOhm_m2": 1.02, "percent_of_channels_reflected": 51.5, "program's_estimate_of_the_k_sum's_error_in_the_conductance_percent": 0.6}, "LAK": {"specific_resistance_fOhm_m2": 1.14, "conductance_per_fOhm_m2": 0.4716, "perfect_crystal's_ballistic_conductance_per_fOhm_m2": 1.01, "percent_of_channels_reflected": 53.5, "program's_estimate_of_the_k_sum's_error_in_the_conductance_percent": 0.6}}, "clean_boundary's_specific_resistance_fOhm_m2": {"r²SCAN": 0.817, "PBEsol": 0.783, "LAK": 0.851}, "added_resistance_fOhm_m2": {"r²SCAN": 0.261, "PBEsol": 0.258, "LAK": 0.284}, "added_as_percent_of_the_clean": {"r²SCAN": 32, "PBEsol": 33, "LAK": 33}, "agreement": "All 3 methods with a value have it raise the resistance, by 32% to 33%.", "in_r²SCAN": {"guest's_neighbours_within_1.25_times_its_shortest_bonds_A": {"Ni": [2.54, 2.54, 2.56, 2.56, 2.73, 2.73, 2.86, 2.86, 3.17], "Al": [2.6, 2.6, 2.62, 2.62]}, "widening_over_the_clean_boundary_A": -0.16, "grains'_slide_from_the_start_A": 0.08, "largest_change_in_a_distance_under_3.5_A_from_the_start_A": 0.17, "guest's_Bader_charge_e": -0.46}, "notes_on_the_results": {"doubts": ["In r²SCAN and PBEsol and LAK this cell or the clean one lacks the second, refined self-consistent run, so their difference is less sure."]}}], "the_boundary": {"about": "In r²SCAN, for the clean boundary in the periodic bicrystal. A bond joins unlike atoms within 3.1 Å. An atom is disturbed if its neighbours lie, as a root mean square, over a tenth of the shortest bond from their places in either grain.", "lattice_constants_A": [2.864, 2.864, 2.864], "energy_J_m2": 1.189, "excess_volume_A3_per_A2": 0.34, "repeat's_area_A2": 18.3, "the_boundary's_plane_is": "no mirror or glide plane", "disturbed_atoms_per_nm2": 43.6, "net_bonds_missing_per_nm2": 27.3, "shortest_distances_A": {"bicrystal": {"Al–Al": 2.8, "Al–Ni": 2.37, "Ni–Ni": 2.48}, "bulk": {"Al–Al": 2.86, "Al–Ni": 2.48, "Ni–Ni": 2.86}}}, "structure_at_5.45_guests_per_nm2": {"guest's_place_among_the_atoms_between_counted_from_0": 14, "repeat_in_the_plane_A": [[2.8638, 0.0, 0.0], [0.0, 6.4036, 0.0]], "lower_crystal": {"fills_the_heights_below_A": 4.282, "vectors_A": [[2.8638, 0.0, 0.0], [0.0, 6.4036, 0.0], [0.0, -2.5614, 1.2807]], "atoms_A": [["Ni", -0.717, 4.915, 5.242], ["Al", 0.715, 4.275, 7.163]]}, "atoms_between_A": [["Al", 0.715, 2.999, 4.603], ["Ni", 2.147, 4.926, 5.238], ["Al", 0.715, 0.439, 5.901], ["Ni", 2.147, 2.369, 6.518], ["Al", 0.715, 4.303, 7.161], ["Ni", 2.147, 6.214, 7.861], ["Al", 0.715, 1.739, 8.429], ["Ni", 2.147, 3.677, 9.071], ["Al", 0.715, 5.549, 9.8], ["Ni", 2.147, 1.085, 10.327], ["Al", 0.715, 3.032, 10.954], ["Ni", 2.147, 4.848, 11.791], ["Al", 0.715, 0.45, 12.252], ["Ni", 2.147, 2.365, 12.699], ["Ni", 0.716, 4.061, 13.976], ["Ni", 2.147, 6.155, 13.983], ["Al", 2.148, 2.151, 15.011], ["Ni", 0.715, 0.352, 15.878], ["Al", 2.147, 4.754, 16.059], ["Ni", 0.716, 2.891, 16.918], ["Al", 2.147, 0.962, 17.66], ["Ni", 0.716, 5.361, 18.142], ["Al", 2.147, 3.499, 18.843], ["Ni", 0.716, 1.589, 19.544], ["Al", 2.148, 6.05, 20.113], ["Ni", 0.716, 4.155, 20.757], ["Al", 2.148, 2.23, 21.436], ["Ni", 0.716, 0.293, 22.047], ["Al", 2.148, 4.78, 22.694], ["Ni", 0.716, 2.86, 23.353], ["Al", 2.148, 0.935, 23.975], ["Ni", 0.716, 5.421, 24.623]], "upper_crystal": {"fills_the_heights_above_A": 24.943, "vectors_A": [[-2.8638, 0.0, 0.0], [0.0, -6.4036, 0.0], [0.0, 2.5614, 1.2807]], "atoms_A": [["Ni", 3.58, 1.576, 19.5], ["Al", 2.148, 2.217, 21.421]]}}, "run_times": ["r²SCAN relaxation between two leads, in our DFT code (54 atoms): 8 s on one H200.", "r²SCAN relaxation of a bicrystal and its third vector, in our DFT code, 4 runs (88 to 176 atoms): 36 to 253 s each on 32 vCPUs (AMD EPYC, Intel Xeon).", "r²SCAN relaxation between two leads, in our DFT code, 3 runs (54 to 216 atoms): 37 to 268 s each on 32 vCPUs (AMD EPYC, Intel Xeon).", "r²SCAN transmission in our DFT code (312 atoms): 299 s on one H100.", "PBEsol transmission in our DFT code (312 atoms): 222 s on one H100.", "LAK transmission in our DFT code, 2 runs (78 to 312 atoms): 55 to 997 s each on one H100.", "r²SCAN transmission in our DFT code, 3 runs (78 to 156 atoms): 603 to 2,549 s each on 32 vCPUs (AMD EPYC 9755, Intel Xeon).", "PBEsol transmission in our DFT code, 3 runs (78 to 156 atoms): 381 to 1,697 s each on 32 vCPUs (AMD EPYC 9755, Intel Xeon).", "LAK transmission in our DFT code, 2 runs (78 to 156 atoms): 1,650 to 3,427 s each on 32 vCPUs (AMD EPYC 9755, Intel Xeon).", "r²SCAN relaxation of a bicrystal and its third vector, in our DFT code, 2 runs (44 atoms): 28 to 79 s each on 16 vCPUs (AMD EPYC 9755, Intel Xeon 6975P-C)."]}